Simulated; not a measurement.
{"formula": "HgAsP", "space_group": "R3m", "property": "Seebeck coefficient against doping and temperature", "of": {"carriers": "holes"}, "method": {"name": "Boltzmann equation at a constant relaxation time, on r²SCAN's bands with spin–orbit coupling and without rVV10", "program": "The DFT code and BoltzTraP2 26.3.1", "known_error": "In our tests on 18 doped crystals with gaps under 1 eV in r²SCAN, it missed 76 measured coefficients by 24 μV/K in the median, and nine in ten by under 100."}, "notes": ["BoltzTraP2 interpolated the bands from 614 k-points that symmetry leaves distinct, and misses further points near the edges by about 1 meV.", "The undoped values hang on the gap, and the coefficient above all on the assumption that electrons and holes have the same relaxation time. At 300 K they hold only for a perfect crystal, since a real one's defects can outnumber so few carriers. At 300 K the coefficient can be tens of μV/K off, since the sums count no state over 18 kT from the Fermi level.", "Each mass is that of one parabolic band with as many holes and the same conductivity or Seebeck coefficient. Those are of the holes alone, and count the undoped crystal's own among them.", "While one sign of carrier conducts, the coefficient depends on how the relaxation time changes with energy, and not on its length. The second set of values has scattering in proportion to the density of states, which in doped crystals missed measurements by more, nearly always falling short, and sometimes had the wrong sign.", "The highest power factor is sought among the dopings of 10¹⁷ to 10²¹ per cm³ that give the coefficient the carriers' own sign, and leave the Fermi level within 0.5 eV of the gap.", "Doping only moves the Fermi level in the static crystal's bands, which is crude at 10²¹ per cm³. Phonon drag and polarons are left out, and whether the crystal can be so doped or so heated isn't calculated.", "The remaining notes are on the crystal's structure and ground state.", "Without spin–orbit coupling, a narrow gap in r²SCAN+rVV10 of a compound of Sb, Te, Hg or Tl can be too wide as well as too narrow."], "caution": "Some of these results are doubtful; see the notes after them.", "structure": {"cell": {"a": 3.414, "c": 22.035}, "sites": [["Hg", "3a", 0, 0, 0], ["As", "3a", 0, 0, 0.4755], ["P", "3a", 0, 0, 0.2016]], "relaxed_in": "r²SCAN+rVV10", "starting_structure": "a calculated one from the Alexandria database"}, "values": {"net_doping_per_cm3": [1e+18, 1e+19, 1e+20, 1e+21], "seebeck_coefficient_microvolt_per_K": {"300 K": [531, 333, 141, 24], "600 K": [283, 394, 204, 49], "900 K": [-84, 193, 240, 80]}, "seebeck_coefficient_with_scattering_by_density_of_states_microvolt_per_K": {"300 K": [514, 317, 128, 15], "600 K": [152, 373, 187, 31], "900 K": [-93, 156, 218, 45]}, "seebeck_coefficient_by_axis_microvolt_per_K": {"a": {"300 K": [578, 380, 182, 39], "600 K": [-371, 395, 251, 81], "900 K": [-416, -252, 275, 142]}, "c": {"300 K": [528, 330, 138, 21], "600 K": [487, 394, 199, 43], "900 K": [227, 345, 236, 66]}}, "conductivity_over_relaxation_time_1e18_per_ohm_m_s": {"300 K": [0.088, 0.88, 8.5, 65], "600 K": [0.13, 0.82, 7.9, 64], "900 K": [1.0, 1.2, 7.5, 63]}, "conductivity_over_relaxation_time_by_axis_1e18_per_ohm_m_s": {"a": {"300 K": [0.0069, 0.07, 0.82, 16], "600 K": [0.046, 0.099, 1.0, 16], "900 K": [0.75, 0.46, 1.2, 17]}, "c": {"300 K": [0.25, 2.5, 24, 160], "600 K": [0.3, 2.3, 22, 160], "900 K": [1.6, 2.7, 20, 150]}}, "undoped_seebeck_coefficient_microvolt_per_K": {"300 K": -246, "600 K": -149, "900 K": -120}, "undoped_seebeck_coefficient_with_scattering_by_density_of_states_microvolt_per_K": {"300 K": -640, "600 K": -244, "900 K": -123}, "undoped_seebeck_coefficient_by_axis_microvolt_per_K": {"a": {"300 K": -958, "600 K": -557, "900 K": -423}, "c": {"300 K": 511, "600 K": 274, "900 K": 198}}, "undoped_conductivity_over_relaxation_time_1e18_per_ohm_m_s": {"300 K": 0.00027, "600 K": 0.11, "900 K": 1.1}, "undoped_conductivity_over_relaxation_time_by_axis_1e18_per_ohm_m_s": {"a": {"300 K": 0.0002, "600 K": 0.086, "900 K": 0.81}, "c": {"300 K": 0.00039, "600 K": 0.17, "900 K": 1.5}}, "undoped_carriers_of_each_sign_per_cm3": {"300 K": 1100000000000000.0, "600 K": 5.2e+17, "900 K": 5.3e+18}, "fermi_level_below_the_valence_band_top_eV": {"300 K": [-0.1, -0.04, 0.03, 0.3], "600 K": [-0.24, -0.13, 0.0, 0.3], "900 K": [-0.28, -0.22, -0.04, 0.29]}, "conductivity_mass_in_electron_masses": {"300 K": [0.32, 0.32, 0.33, 0.43], "600 K": [0.35, 0.35, 0.36, 0.44], "900 K": [0.37, 0.37, 0.38, 0.45]}, "seebeck_mass_in_electron_masses": {"300 K": [1.3, 1.3, 1.2, 0.79], "600 K": [1.1, 1.1, 1.1, 0.83], "900 K": [1.0, 1.0, 1.0, 0.93]}, "highest_power_factor_over_relaxation_time_1e10_W_per_m_K2_s": {"300 K": 17, "600 K": 34, "900 K": 52}, "doping_at_that_power_factor_per_cm3": {"300 K": 7e+19, "600 K": 2e+20, "900 K": 3e+20}, "seebeck_coefficient_at_that_power_factor_microvolt_per_K": {"300 K": 165, "600 K": 166, "900 K": 162}, "gap_of_these_bands_eV": 0.52}, "ground_state": {"method": "r²SCAN+rVV10", "program": "dft", "energy_above_hull_meV_per_atom": 62, "magnetic_order": "none"}, "notes_on_the_results": {"notes": ["The undoped crystal's own electrons and holes change the coefficient by 10 μV/K or more up to 10¹⁸ per cm³ at 600 K and up to 10¹⁹ at 900 K, and the second set's often at heavier doping and lower temperature too. Those values, of which some even have their sign reversed, hang on the gap, and on giving electrons and holes the same relaxation time. r²SCAN usually makes a gap too narrow. HSE06 gives these bands a gap of 0.70 eV.", "The bands have a gap of 0.52 eV, against a gap of 0.58 eV without spin–orbit coupling.", "Within 0.3 eV of their top, the valence bands have maxima at Γ (one valley).", "The values without an axis are for grains of all orientations side by side. It can conduct under 5% as well in the plane of a and b as it does at best, so the coefficient there is of little use, and a few carriers of the other sign can set it."]}, "run_times": {"this_property": ["r²SCAN single point, 2 runs (3 atoms): 4 s (121 k-points) and 6 s (578 k-points) on 4 vCPUs (AMD EPYC).", "r²SCAN single point with band energies, 2 runs (3 atoms, 432 k-points): 7 s (bands at 67 k-points) and 9 s (bands at 181 k-points) on 4 vCPUs (AMD EPYC).", "r²SCAN+SOC single point with band energies, 2 runs (3 atoms, 338 k-points): 19 s (bands at 66 k-points) and 28 s (bands at 111 k-points) on 4 vCPUs (AMD EPYC).", "r²SCAN+SOC single point with band energies, 2 runs (3 atoms, 338 k-points): 13 s (bands at 221 k-points) and 13 s (bands at 256 k-points) on 16 vCPUs (AMD EPYC).", "BoltzTraP2, band interpolation and Boltzmann transport (3 atoms, 10 bands, 614 irreducible k-points): 41 s on 4 vCPUs (AMD EPYC).", "BoltzTraP2, band interpolation and search for valleys (3 atoms, 10 bands, 614 irreducible k-points): 35 s on 4 vCPUs (AMD EPYC).", "Together these used 17 vCPU-minutes."]}}